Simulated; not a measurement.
{"reaction": "Ta(NtBu)(NEtMe)3 → Ta(NtBu)H(NEtMe)2 + MeN=CHMe", "what": "β-Hydride elimination from NEtMe in (tert-butylimido)tris(ethylmethylamido)tantalum (TBTEMT), in the gas", "ligands": {"NtBu": "tert-butylimido", "NEtMe": "ethylmethylamido"}, "about": "Each species is calculated as one uncharged molecule in vacuum, in its lowest form found, whatever its form in a real solid, liquid or vapour. Molecules are chosen to fill series, and some have never been made.", "series": ["β-Hydride elimination from X in Ta(NtBu)X3, in the gas"], "method": {"program": "The DFT code, in Gaussian basis sets, with all electrons and scalar relativity (X2C).", "structures": "Shapes, conformers and spins were searched with the learned potential OrbMol-v2. The lowest few of each spin were then relaxed in PBE0-D3(BJ), which also gave the harmonic vibrations. That used x2c-TZVPPall on C and H, and the energies' basis on other atoms.", "energies": "Single points on those structures, each with a search for lower electronic states, in x2c-TZVPPall (quadruple zeta from K on) with added diffuse functions, and with no counterpoise correction. Open shells are unrestricted, and so is a singlet where that lowers it. Each species has the spin that is lowest in ωB97M-V, which is the main method. ωB97M(2) is a double hybrid.", "thermal_terms": "An ideal gas at 1 bar, of rigid rotors with PBE0-D3(BJ)'s unscaled harmonic vibrations. The entropy of modes under about 100 cm⁻¹ is damped by Grimme's formula. Only one conformer counts, so entropies and free energies of floppy molecules are rough. All the methods share these terms, and the spin–orbit shift.", "charges_and_bond_orders": "Intrinsic charges and spin populations come from the DFT code's own form of intrinsic atomic orbitals, and bond orders are Wiberg–Mayer indices in similar orbitals.", "spin_orbit_coupling": "Its shift is that of self-consistent two-component PBE0, in a triple-zeta basis with spin–orbit core potentials on heavy atoms. A light degenerate radical has its first-order lowering instead, and a free F, Cl or Br atom has its hydride's shift plus that lowering (an atom's from the DFT code's built-in PBE atom)."}, "check_against_measurements": "This kind of step is unchecked, as the check had no such case. On 16 measured enthalpies of reductive elimination (of H2, CH4, SiH4 or a halogen, mostly from groups 13 and 14), ωB97M-V is off by a mean of 11 kJ/mol (3.7%), and passes the marks that were set beforehand.", "check_of_the_search": "Of 139 random reactions that were searched again, with 2.5 times the effort and other random starts, 0 of 263 species and 2 of 32 saddles came out over 4 kJ/mol lower. The largest fall in a barrier was 41 kJ/mol (13%). The reaction enthalpies moved by a mean of 0.1 kJ/mol (0.04%). That leaves out 1 whose repeat hadn't ended.", "products_less_reactants": {"enthalpy_at_298_K_kJ_per_mol": {"ωB97M-V": 163.1, "PBE0-D3(BJ)": 171.6, "r²SCAN-D4": 165.9, "ωB97M(2)": 167.2}, "agreement": "The 4 values agree on its sign. They span 8 kJ/mol, or 5% of ωB97M-V's.", "its_parts_kJ_per_mol": {"ωB97M-V electronic energy": 181.3, "spin–orbit shift": -0.3, "PBE0-D3(BJ) zero-point energy": -18.5, "heating to 298 K": 0.6}, "PBE0-D3(BJ)_entropy_at_298_K_J_per_mol_K": 193, "ωB97M-V_Gibbs_energy_at_1_bar_kJ_per_mol": {"298 K": 106, "500 K": 64, "700 K": 22}, "D3(BJ)_dispersion's_part_of_PBE0's_value_kJ_per_mol": 29.8}, "barrier": {"path": "One step, in the reactant's spin, in which a hydrogen moves from the ligand's β carbon to the centre, through a four-membered ring. No other mechanism was searched, and one may be faster.", "search": "It's the lowest found in 48 tries with the learned potential OrbMol-v2, refined in PBE0-D3(BJ). Only the potential's own saddle, which lies close by, was followed downhill to both sides.", "check_against_measurements": "This reaction counts as unchecked, as the check had too few cases like it. A check on 9 measured activation energies (of β-hydride elimination from alkyls of B, Al and Ga, and of the decay of SiH4, Si2H6 and GeH4) missed its marks, as only 5 gave a saddle in PBE0. With ωB97M-V added for such saddles, 9 of the same cases give one, and ωB97M-V is off by a mean of 10 kJ/mol (6.3%), and most on Si2H6, whose saddle lies under its products. Its changes between like molecules are 83% off, and too few are clear for a verdict.", "from_the_separate_reactants_to_the_saddle_without_tunnelling": {"enthalpy_at_298_K_kJ_per_mol": {"ωB97M-V": 180.7, "PBE0-D3(BJ)": 183.4, "r²SCAN-D4": 172.5, "ωB97M(2)": 180.7}, "agreement": "The 4 values agree on its sign. They span 11 kJ/mol, or 6% of ωB97M-V's.", "its_parts_kJ_per_mol": {"ωB97M-V electronic energy": 196.0, "spin–orbit shift": 0.3, "PBE0-D3(BJ) zero-point energy": -14.2, "heating to 298 K": -1.3}, "PBE0-D3(BJ)_entropy_at_298_K_J_per_mol_K": -10, "ωB97M-V_Gibbs_energy_at_1_bar_kJ_per_mol": {"298 K": 184, "500 K": 185, "700 K": 185}, "D3(BJ)_dispersion's_part_of_PBE0's_value_kJ_per_mol": -1.3}, "saddle_in_PBE0-D3(BJ)": {"imaginary_wavenumber_cm⁻¹": 158, "breaking": [{"bond": "C–H", "length_Å": 1.903, "order": 0.19}, {"bond": "Ta–N", "length_Å": 2.362, "order": 0.32}], "forming": [{"bond": "Ta–H", "length_Å": 1.853, "order": 0.55}], "moving_hydrogen's_intrinsic_charge_e": -0.27, "centre's_intrinsic_charge_e": 1.26, "atoms_Å": "Ta 0.000 0.000 0.000; C 2.502 -3.093 0.120; C 2.715 -1.615 0.452; C 3.271 -1.491 1.872; C 3.712 -1.005 -0.534; N 1.461 -0.932 0.358; H 3.440 -3.649 0.189; H 2.107 -3.202 -0.892; H 1.783 -3.535 0.812; H 4.236 -1.998 1.954; H 2.587 -1.939 2.594; H 3.409 -0.442 2.138; H 4.671 -1.527 -0.486; H 3.331 -1.073 -1.554; H 3.878 0.048 -0.304; C 2.385 2.467 0.682; C 0.964 2.914 0.936; N -0.014 1.935 0.541; C -1.362 2.403 0.741; H 2.615 1.566 1.252; H 2.534 2.238 -0.375; H 3.089 3.250 0.970; H 0.776 3.852 0.390; H 0.840 3.162 2.003; H -1.557 3.327 0.179; H -2.099 1.668 0.384; H -1.593 2.585 1.799; C -2.321 -2.562 1.699; C -2.015 -1.130 1.412; N -1.145 -0.389 2.029; C -0.306 -1.007 3.039; H -2.927 -2.610 2.610; H -2.889 -3.004 0.884; H -1.417 -3.145 1.864; H -1.240 -1.341 -0.312; H -2.771 -0.601 0.835; H 0.229 -1.886 2.668; H 0.436 -0.283 3.368; H -0.909 -1.301 3.904; C -0.494 -1.556 -3.615; C 0.593 -0.763 -2.904; N 0.098 0.240 -1.984; C -0.533 1.348 -2.663; H -0.052 -2.315 -4.264; H -1.133 -2.054 -2.883; H -1.123 -0.916 -4.237; H 1.225 -1.454 -2.345; H 1.235 -0.275 -3.654; H -0.718 2.165 -1.964; H 0.123 1.733 -3.457; H -1.489 1.084 -3.134"}}, "rates": {"method": "Transition-state theory for this one path, with no tunnelling or recrossing. It's capped where the step or its reverse would outrun the collisions of hard spheres 5 Å across. It's the forward rate alone, in the high-pressure limit, so a small molecule at a reactor's pressure can be far slower, and a surface far faster. The rates aren't checked against measurements, and an error of 10 kJ/mol changes one 8-fold at 300 °C. The methods share their entropies, whose error can be tenfold too, and isn't in the spread.", "200 °C": {"log10_of_the_rate_per_s": {"ωB97M-V": -7.4, "PBE0-D3(BJ)": -7.7, "r²SCAN-D4": -6.5, "ωB97M(2)": -7.4}, "spread_across_methods_in_powers_of_ten": 1.2, "in_ωB97M-V": {"set_by": "the saddle", "ΔH_kJ_per_mol": 180, "log10_of_the_prefactor_of_exp(−ΔH/RT)_per_s": 12.5}}, "300 °C": {"log10_of_the_rate_per_s": {"ωB97M-V": -3.8, "PBE0-D3(BJ)": -4.0, "r²SCAN-D4": -3.0, "ωB97M(2)": -3.8}, "spread_across_methods_in_powers_of_ten": 1.0, "in_ωB97M-V": {"set_by": "the saddle", "ΔH_kJ_per_mol": 180, "log10_of_the_prefactor_of_exp(−ΔH/RT)_per_s": 12.7}}, "400 °C": {"log10_of_the_rate_per_s": {"ωB97M-V": -1.2, "PBE0-D3(BJ)": -1.4, "r²SCAN-D4": -0.6, "ωB97M(2)": -1.2}, "spread_across_methods_in_powers_of_ten": 0.8, "in_ωB97M-V": {"set_by": "the saddle", "ΔH_kJ_per_mol": 180, "log10_of_the_prefactor_of_exp(−ΔH/RT)_per_s": 12.7}}}, "species": [{"species": "Ta(NtBu)(NEtMe)3", "name": "(tert-butylimido)tris(ethylmethylamido)tantalum (TBTEMT)", "formula": "C13H33N4Ta", "spin": "singlet", "starts_relaxed": {"by the learned potential": 56, "by DFT, until clearly higher": 2}, "in_PBE0-D3(BJ)": {"bonds_to_the_centre": [{"ligand": "NtBu", "count": 1, "distances_Å": {"Ta–N": 1.775}, "bond_order": 2.0, "relaxed_force_constant_N_per_m": 711, "ligand's_intrinsic_charge_e": -0.44}, {"ligand": "NEtMe", "count": 1, "distances_Å": {"Ta–N": 2.015}, "bond_order": 0.87, "relaxed_force_constant_N_per_m": 311, "ligand's_intrinsic_charge_e": -0.36}, {"ligand": "NEtMe", "count": 1, "distances_Å": {"Ta–N": 1.978}, "bond_order": 1.0, "relaxed_force_constant_N_per_m": 348, "ligand's_intrinsic_charge_e": -0.27}, {"ligand": "NEtMe", "count": 1, "distances_Å": {"Ta–N": 1.993}, "bond_order": 0.94, "relaxed_force_constant_N_per_m": 338, "ligand's_intrinsic_charge_e": -0.32}], "angles_degrees": {"N–Ta–N": [107, 109, 110, 114]}, "centre's_charge_e": {"intrinsic": 1.39, "Bader": 2.55}, "dipole_moment_D": 1.58, "highest_filled_level_eV": -5.77, "orbital_gap_eV": 5.49, "zero_point_energy_kJ_per_mol": 1199.7, "entropy_at_298_K_J_per_mol_K": 725, "strongest_harmonic_infrared_bands_[cm⁻¹,km/mol]": [[1341, 380], [2976, 350], [2991, 112], [3049, 114], [3127, 244]], "atoms_Å": "Ta 0.000 0.000 0.000; C 2.880 -2.605 1.153; C 2.909 -1.216 0.513; C 3.595 -0.231 1.460; C 3.679 -1.281 -0.806; N 1.569 -0.789 0.261; H 3.892 -2.972 1.338; H 2.365 -3.311 0.500; H 2.347 -2.570 2.106; H 4.617 -0.546 1.684; H 3.039 -0.162 2.397; H 3.630 0.764 1.013; H 4.707 -1.614 -0.642; H 3.196 -1.977 -1.494; H 3.707 -0.299 -1.280; C 1.753 2.614 -0.994; C 0.924 2.952 0.227; N -0.049 1.935 0.562; C -0.935 2.397 1.608; H 2.304 1.681 -0.850; H 1.122 2.498 -1.877; H 2.480 3.404 -1.192; H 0.396 3.901 0.048; H 1.589 3.136 1.086; H -1.499 3.284 1.287; H -1.652 1.624 1.889; H -0.381 2.675 2.516; C -3.386 -1.788 -0.162; C -2.722 -0.724 0.698; N -1.342 -1.005 1.050; C -1.183 -2.097 1.979; H -3.441 -2.746 0.356; H -4.405 -1.491 -0.421; H -2.820 -1.929 -1.084; H -2.764 0.234 0.160; H -3.306 -0.564 1.617; H -1.538 -3.051 1.572; H -0.132 -2.214 2.231; H -1.743 -1.905 2.905; C 1.228 -0.237 -3.838; C 0.275 -0.989 -2.921; N -0.395 -0.149 -1.948; C -1.448 0.658 -2.523; H 1.693 -0.921 -4.551; H 0.716 0.538 -4.411; H 2.018 0.237 -3.253; H -0.480 -1.511 -3.528; H 0.831 -1.758 -2.382; H -1.910 1.295 -1.764; H -1.078 1.330 -3.307; H -2.239 0.036 -2.966"}}, {"species": "Ta(NtBu)H(NEtMe)2", "name": "(tert-butylimido)bis(ethylmethylamido)hydridotantalum", "formula": "C10H26N3Ta", "spin": "singlet", "starts_relaxed": {"by the learned potential": 48, "by DFT, until clearly higher": 2}, "in_PBE0-D3(BJ)": {"bonds_to_the_centre": [{"ligand": "NtBu", "count": 1, "distances_Å": {"Ta–N": 1.76}, "bond_order": 2.1, "relaxed_force_constant_N_per_m": 758, "ligand's_intrinsic_charge_e": -0.38}, {"ligand": "H", "count": 1, "distances_Å": {"Ta–H": 1.798}, "bond_order": 0.77, "relaxed_force_constant_N_per_m": 180, "ligand's_intrinsic_charge_e": -0.34}, {"ligand": "NEtMe", "count": 2, "distances_Å": {"Ta–N": 1.982}, "bond_order": 1.0, "relaxed_force_constant_N_per_m": 341, "ligand's_intrinsic_charge_e": -0.28}], "angles_degrees": {"H–Ta–N": [105, 108], "N–Ta–N": [108, 109, 118]}, "centre's_charge_e": {"intrinsic": 1.26, "Bader": 2.42}, "dipole_moment_D": 2.88, "highest_filled_level_eV": -6.35, "orbital_gap_eV": 6.03, "zero_point_energy_kJ_per_mol": 928.3, "entropy_at_298_K_J_per_mol_K": 623, "strongest_harmonic_infrared_bands_[cm⁻¹,km/mol]": [[1349, 414], [1792, 238], [2998, 238], [3125, 138], [3132, 142]], "atoms_Å": "Ta 0.000 0.000 0.000; C 3.041 2.448 0.765; C 2.912 1.285 -0.218; C 3.949 0.211 0.111; C 3.125 1.791 -1.645; N 1.603 0.718 -0.109; H 4.029 2.909 0.695; H 2.286 3.206 0.551; H 2.895 2.099 1.788; H 3.794 -0.168 1.122; H 3.862 -0.625 -0.585; H 4.962 0.615 0.043; H 2.373 2.541 -1.894; H 4.116 2.237 -1.755; H 3.036 0.969 -2.357; H -1.121 1.255 -0.635; C 1.812 -3.159 -1.582; C 0.988 -2.002 -2.126; N -0.062 -1.557 -1.225; C -1.189 -2.466 -1.184; H 1.200 -4.042 -1.388; H 2.298 -2.869 -0.649; H 2.585 -3.446 -2.298; H 1.646 -1.156 -2.326; H 0.536 -2.288 -3.085; H -1.628 -2.586 -2.182; H -0.918 -3.461 -0.813; H -1.982 -2.084 -0.535; C -1.701 -2.339 2.620; C -1.735 -0.897 2.139; N -0.430 -0.303 1.903; C 0.336 -0.075 3.104; H -2.714 -2.728 2.736; H -1.201 -2.425 3.585; H -1.168 -2.970 1.906; H -2.290 -0.276 2.855; H -2.323 -0.840 1.210; H -0.231 0.536 3.819; H 0.609 -1.009 3.610; H 1.255 0.453 2.857"}}, {"species": "MeN=CHMe", "name": "N-methylethanimine", "formula": "C3H7N", "smiles": "CC=NC", "spin": "singlet"}], "run_times": ["search over shapes, conformers and spins, with the learned potential OrbMol-v2, 3 runs (11 to 51 atoms): 27 to 1,245 s each on 4 vCPUs (AMD EPYC).", "PBE0-D3(BJ) relaxations and vibrations, in the DFT code (51 atoms): 1,061 s on 32 vCPUs (AMD EPYC).", "single points in four functionals, with PBE0's charges and bond orders, in the DFT code, 2 runs (51 atoms): 297 to 357 s each on 32 vCPUs (AMD EPYC).", "PBE0-D3(BJ) relaxations and vibrations, in the DFT code (40 atoms): 638 s on 16 vCPUs (AMD EPYC).", "single points in four functionals, with PBE0's charges and bond orders, in the DFT code (40 atoms): 247 s on 16 vCPUs (AMD EPYC).", "PBE0-D3(BJ) relaxations and vibrations, in the DFT code (11 atoms): 15 s on 4 vCPUs (AMD EPYC).", "single points in four functionals, with PBE0's charges and bond orders, in the DFT code (11 atoms): 34 s on 4 vCPUs (AMD EPYC).", "PBE0 single points without and with spin–orbit coupling, in the DFT code, 3 runs (40 to 51 atoms): 28 to 60 s each on 16 vCPUs (AMD EPYC).", "PBE0 single points without and with spin–orbit coupling, in the DFT code (11 atoms): 4 s on 4 vCPUs (AMD EPYC).", "search for the saddle point, with the learned potential OrbMol-v2 (51 atoms): 2,993 s on 4 vCPUs (AMD EPYC).", "PBE0-D3(BJ) saddle search and vibrations, in the DFT code (51 atoms): 686 s on 32 vCPUs (AMD EPYC)."]}